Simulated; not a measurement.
{"formula": "KNaYF5", "space_group": "C2/c", "property": "electric field gradients and quadrupole couplings", "method": {"name": "r²SCAN", "program": "dft", "known_error": "In our tests on 74 crystals, 83 quadrupole couplings of various elements lay typically 10% from the measured ones, and within 25% four times in five, though small ones can be far off."}, "notes": ["The gradients are for atoms at rest. Vzz is the tensor's principal value of largest size. A coupling is the size of eQVzz/h, for the isotope's tabulated quadrupole moment Q (Stone, IAEA, INDC(NDS)-0833, 2021). A site's number counts its element's sites in the structure's order.", "The remaining notes are on the crystal's structure and ground state.", "The gap of a halide in r²SCAN is typically 25 to 35% too narrow, by our tests."], "caution": "Some of these results are doubtful; see the notes after them.", "values": {"sites": {"K": {"Vzz_1e21_V_per_m2": 2.75, "asymmetry": 0.62, "isotope": "39K", "quadrupole_coupling_size_MHz": 4.01, "highest_NQR_line_MHz": 2.13}, "Na": {"Vzz_1e21_V_per_m2": 0.96, "asymmetry": 0.58, "Vzz_axis": "along a", "isotope": "23Na", "quadrupole_coupling_size_MHz": 2.43, "highest_NQR_line_MHz": 1.28}, "Y": {"Vzz_1e21_V_per_m2": 6.51, "asymmetry": 0.88}, "F1": {"Vzz_1e21_V_per_m2": 2.16, "asymmetry": 0.9}, "F2": {"Vzz_1e21_V_per_m2": -0.87, "asymmetry": 0.77}, "F3": {"Vzz_1e21_V_per_m2": 0.53, "asymmetry": 0.65}}}, "structure": {"cell": {"a": 7.282, "b": 10.54, "c": 8.207, "beta": 110.82}, "sites": [["K", "4e", 0, 0.3398, 0.25], ["Na", "4e", 0, 0.6809, 0.25], ["Y", "4a", 0, 0, 0], ["F", "4e", 0, 0.0767, 0.25], ["F", "8f", 0.1067, 0.185, 0.6052], ["F", "8f", 0.1955, 0.4493, 0.9331]], "relaxed_in": "r²SCAN", "starting_structure": "a calculated one from the Alexandria database"}, "ground_state": {"method": "r²SCAN", "program": "dft", "energy_above_hull_meV_per_atom": 92, "magnetic_order": "none"}, "notes_on_the_results": {"notes": ["Where the asymmetry is near 1, Vzz's sign and axis say little."]}, "run_times": {"this_property": ["r²SCAN single point with electric field gradients (16 atoms, 150 k-points): 6 s on 16 vCPUs (Intel Xeon)."]}}